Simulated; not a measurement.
{"formula": "CdSe", "space_group": "F-43m", "property": "vacancy", "of": {"defect": "Cd vacancy", "charge": 0}, "method": {"name": "r²SCAN+rVV10 supercell, relaxed in a fixed cell", "program": "dft", "known_error": "In 25 pure metals the vacancy's energy was 0.3 eV from the measured one on average and up to 1.1 eV off, and five vacancies other than O's in compounds with a gap were 0.2 to 1.1 eV too low; no alloy or metallic compound was checked, and of magnetic compounds only two oxides, whose O vacancies were 0.3 and 0.9 eV too high."}, "notes": ["It is in a supercell of 64 atoms that repeats every 12.2 Å.", "In the compound the chemical potential of Cd is at most its element's, and wherever it is lower, the vacancy costs less by as much.", "A hybrid might put the form with bonded anions lowest, since a functional without exact exchange favours holes that are spread out. HSE with 34.5% exact exchange and spin–orbit coupling puts the Te–Te pair of CdTe's Cd vacancy 0.52 eV under the tetrahedral form (Kavanagh et al., arXiv:2103.00984).", "This functional tends to spread holes that may really be localised, with a distortion and a deep level, and no starting structure was made to localise a single one.", "Only the neutral defect was calculated, though in a crystal with a gap a charged one may cost less."], "caution": "Some of these results are doubtful; see the notes after them.", "values": {"formation_energy_with_its_atom_put_in_its_element_eV": 3.79, "the_same_with_no_atom_moved_eV": 4.15, "element_as": "hcp Cd (space group P6_3/mmc)", "change_of_net_moment_muB": 0.0}, "structure": {"cell": {"a": 6.101}, "sites": [["Cd", "4a", 0, 0, 0], ["Se", "4c", 0.25, 0.25, 0.25]], "relaxed_in": "r²SCAN+rVV10", "starting_structure": "a calculated one from the Materials Project"}, "ground_state": {"method": "r²SCAN+rVV10", "program": "dft", "energy_above_hull_meV_per_atom": 0, "magnetic_order": "none"}, "notes_on_the_results": {"notes": ["The energy with no atom moved is rough, since it adds the gain by relaxing as found on the relaxation's coarser k-points.", "Relaxing moves the nearest atoms: 4 Se by 0.27 Å inwards.", "The crystal's gap in r²SCAN+rVV10 is 1.02 eV, and the vacancy leaves 2.0 holes in the valence band or near it. Electrons or holes crowd the band of so small a cell, and an estimate of that, 0.06 eV, has been taken off the energy.", "The final run's finer k-points raised the vacancy's energy by 0.08 eV, which is included. A learned potential (PET-OMat) gave DFT its first guess, and found no other low minimum by pushing the atoms around this vacancy. A further starting structure for DFT had a new bond between two of the vacancy's anions. That gave no clearly lower form. Also relaxed: the same site from a starting structure with bonded anions, 0.03 eV higher (its largest move is Se's 0.95 Å and its shortest new contact is Se–Se at 2.42 Å).", "The remaining notes are on the crystal's structure and ground state.", "At its size, the gap in r²SCAN+rVV10 is typically 20 to 40% too narrow, by our tests, and can be under half the real one."]}, "run_times": {"this_property": ["The learned potential PET-OMat, relaxations of a supercell with a vacancy (63 atoms, 1 defect position): 39 s on 16 vCPUs (AMD EPYC).", "r²SCAN+rVV10 relaxation in a fixed cell, 3 runs (4 k-points): from 29 s (64 atoms, 4 steps) to 50 s (63 atoms, 6 steps) on 16 vCPUs (AMD EPYC), summing to 2.0 min.", "r²SCAN+rVV10 single point, 6 runs (63 atoms): from 43 s (4 k-points, spin-polarised) to 2.1 min (3×3×3 k-mesh) on 16 vCPUs (AMD EPYC), summing to 6.7 min.", "r²SCAN+rVV10 single point, 3 runs: from 2 s (2 atoms, 128 k-points) to 52 s (63 atoms, 4 k-points) on 4 vCPUs, summing to 59 s.", "Together these used 2.6 vCPU-hours.", "Its runs, timed or not, include those on the perfect crystal, but not any shared ones behind its element's energy."]}}